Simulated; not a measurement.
{"formula": "KNa2AsO4", "space_group": "I-42m", "property": "effective masses", "method": {"name": "r²SCAN without spin–orbit coupling or phonons, as the bare bands' conductivity masses, averaged over each edge's carriers at 300 K", "program": "The DFT code and BoltzTraP2 26.3.1", "known_error": "We have no test on bands as narrow as its holes', whose masses depend strongly on the functional, and whose real carriers often hop as small polarons, while in our tests the electrons' masses of 12 semiconductors were 8% off HSE06's."}, "notes": ["A carrier's mass is the harmonic mean over directions.", "The distance to the next band is the least at one k-point, among the states within 0.1 eV of the edge.", "Coordinates of k are in the reciprocal axes of the conventional cell.", "The remaining notes are on the crystal's structure and ground state.", "The gap in r²SCAN is typically 20 to 30% too narrow, by our tests."], "structure": {"cell": {"a": 5.728, "c": 7.246}, "sites": [["K", "2a", 0, 0, 0], ["Na", "4d", 0, 0.5, 0.25], ["As", "2b", 0, 0, 0.5], ["O", "8i", 0.1732, 0.1732, 0.368]], "relaxed_in": "r²SCAN", "starting_structure": "a calculated one, made by putting other elements into a structure from the Materials Project or the Crystallography Open Database and relaxing it with the learned potential PET-OMat"}, "values": {"electron_mass_mₑ": 0.47, "electron_masses_by_direction_mₑ": {"in the ab plane": 0.47, "along c": 0.46}, "electron_density_of_states_mass_mₑ": 0.46, "effective_density_of_conduction_states_at_300_K_per_cm3": 7.9e+18, "conduction_bottom_at": "Γ", "distance_to_the_next_conduction_band_eV": 3.81, "hole_mass_mₑ": 7.9, "hole_masses_by_direction_mₑ": {"in the ab plane": 8.7, "along c": 6.6}, "hole_density_of_states_mass_mₑ": 17, "effective_density_of_valence_states_at_300_K_per_cm3": 1.7e+21, "valence_top_at": "zone-boundary point k = (0, 0, 1)", "distance_to_the_next_valence_band_eV": 0.0}, "ground_state": {"method": "r²SCAN", "program": "dft", "energy_above_hull_meV_per_atom": 0, "magnetic_order": "none"}, "notes_on_the_results": {"notes": ["Three bands meet at the valence top, to within 5 meV."]}, "run_times": {"this_property": ["r²SCAN single point with band energies, 4 runs (8 atoms, 72 k-points): from 4 s (bands at 3 k-points) to 15 s (bands at 48 k-points) on 4 vCPUs (AMD EPYC), summing to 37 s.", "r²SCAN single point with band energies, 3 runs (8 atoms, 72 k-points): from 5 s (bands at 253 k-points) to 13 s (bands at 320 k-points) on 16 vCPUs, summing to 25 s.", "BoltzTraP2, band interpolation and Boltzmann transport (8 atoms, 4 bands, 314 irreducible k-points): 17 s on 4 vCPUs (AMD EPYC).", "Together these used 10 vCPU-minutes."]}}